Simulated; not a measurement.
{"formula": "FeCl2", "space_group": "R-3m", "property": "relaxed structure and ground state", "method": {"name": "LDA", "program": "dft", "in_general": "The crystal is relaxed with density functional theory in a plane-wave PAW code, using LDA, the local density approximation, with spin. DFT starts from a learned potential's guess (PET-MAD or PET-OMat) where that lies near the starting structure, and from the starting structure too where the guess goes far. A few collinear magnetic orders are tried wherever a moment survives, and the relaxation keeps the starting symmetry unless such an order lowers it. All this is at 0 K, for perfectly ordered crystals, without zero-point energy, spin–orbit coupling, a Hubbard U or long-range dispersion forces.", "caveats": ["The ground state's runs didn't search the filling of the open d or f shell, so a state of lower energy, perhaps with a gap, may have been missed.", "Its PAW files were made for PBE, and in tests two programs' LDA formation energies typically differed by 0.01 eV per atom, and by 0.02 in oxides."]}, "notes": ["The Fe ions lie on a symmetry axis with their d level partly filled, and no run started from a Jahn–Teller distortion that alternates from ion to ion. So LDA could have missed a gap that needs such a distortion, or an order of the orbitals or charges."], "structure": {"cell": {"a": 3.367, "c": 17.176}, "sites": [["Fe", "3a", 0, 0, 0], ["Cl", "6c", 0, 0, 0.2523]], "relaxed_in": "LDA", "starting_structure": "a calculated one from the Materials Project", "before_relaxation": {"space_group": "R-3m", "cell": {"a": 3.526, "c": 18.275}, "sites": [["Fe", "3a", 0, 0, 0], ["Cl", "6c", 0, 0, 0.2579]]}}, "values": {"volume_Å3_per_atom": 18.73, "density_g_per_cm3": 3.74, "formation_energy_eV_per_atom": -0.779, "band_gap_eV": 0.0, "magnetic_order": "antiferromagnetic", "net_spin_moment_μB_per_formula_unit": 0.0, "largest_atomic_spin_moment_μB": 3.37}, "notes_on_the_results": {"notes": ["Relaxed FeCl₂: space group R-3m, 3 atoms in the primitive cell, 18.73 Å³ per atom, 3.74 g/cm³", "Neighbours: Fe has 6 Cl at 2.39 Å [FeCl₆ octahedron]. Cl has 3 Fe at 2.39 Å. The shortest Fe–Fe distance is 3.37 Å.", "The strongest bonds, judged by their lengths, form layers, and the shortest contact between those is Cl–Cl at 3.53 Å.", "Formation energy: −0.779 eV per atom, from hcp Fe (space group P6_3/mmc; LDA puts this form 160 meV per atom lower than bcc Fe) and Cl₂ molecules.", "Magnetism: antiferromagnetic, with no net moment. Spins are parallel out to 5.83 Å, and opposed in all of the Fe–Fe pairs at 6.05 Å and in none at 6.73 Å. The spins form alternating (001) layers, 5.7 Å apart. The moments within atomic spheres, whose radii are about 0.4 of each atom's shortest bond and so grow with it, are Fe ±3.37, Cl ±0.18 μB.", "This is the lowest state found from ten collinear starts. On the structure relaxed from parallel spins, rougher runs with fewer k-points give the states these energies in meV per Fe, by the share of Fe–Fe pairs that are opposed: this order (none at 3.37 Å and all at 6.09 Å), −7.2; none at 3.37 Å and half at 6.09 Å, −3.7; parallel, 0; 1/3 at 3.37 Å and 5/6 at 6.09 Å, +46. With each relaxed and with the full k-points, this state lies 8.6 meV per Fe below parallel spins. The list leaves out further states, from +47 up.", "Band gap (LDA): none, so it is a metal. The density of states at the Fermi level, averaged over about 0.1 eV, is 0.57 per eV per atom."]}, "run_times": {"this_calculation": ["LDA single point, 14 runs: from 1 s (3 atoms, 196 k-points, spin-polarised) to 28 s (12 atoms, 108 k-points, spin-polarised, light settings) on 4 vCPUs, summing to 2.3 min.", "LDA single point, 2 runs (12 atoms, spin-polarised, light settings): 6 s (256 k-points) and 7 s (400 k-points) on 16 vCPUs (AMD EPYC).", "LDA relaxation, 5 runs (3 atoms): from 3 s (392 k-points, 2 steps) to 23 s (578 k-points, spin-polarised, 10 steps) on 4 vCPUs, summing to 53 s.", "LDA relaxation, 2 runs (spin-polarised): 19 s (6 atoms, 1,024 k-points, 6 steps) and 25 s (3 atoms, 4,000 k-points, 3 steps) on 16 vCPUs.", "LDA single point with band energies (6 atoms, 1,024 k-points, bands at 208 k-points, spin-polarised): 9 s on 16 vCPUs (AMD EPYC).", "Together these used 30 vCPU-minutes."]}}